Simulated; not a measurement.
{"material": "amorphous Zn₅₇Sn₁₉Ga₁₂In₁₂ oxide", "family": "amorphous oxide semiconductors", "design": {"base": "Zn", "second": "In", "second_percent": 12, "third": "Ga", "third_percent": 12, "fourth": "Sn", "fourth_percent": 19}, "nominal_atomic_percent": {"Ga": 5.19, "In": 5.19, "O": 56.71, "Sn": 8.23, "Zn": 24.68}, "method": "One cell of this glass, which learned potentials quenched from the melt and DFT then relaxed. One cell's values scatter about the glass's. Springs kept the hot anions from pairing. So fast a quench leaves more disorder than a real glass has, and the composition may really crystallise or unmix. VASP then calculated the cells in r²SCAN+rVV10 at one k-point, without spin. A cell counts as relaxed if no force is over 0.15 eV/Å. A learned potential proposes how the ions follow a strain or a field, and directions in which it slides are pinned. That can leave one cell's modulus a fifth too high. The moduli are Voigt's averages, an upper bound. Neighbours are counted within 1.32 times the cation's usual distance to its three nearest anions, and their means are over the cations. The mean bond length averages each kind of bond's median. The formation energy is from the elements' crystals and molecules, whose runs had their own cutoff and k-meshes, with no correction. The electrons' responses are plain r²SCAN's. ε∞ is from our DFT code, by perturbation theory on a 3×3×3 mesh, with the cells as VASP had relaxed them. The ions' part of κ is VASP's, with Born charges from a finite field at one k-point. The spectrum is VASP's, of independent electrons on a 3×3×3 mesh, with the empty bands raised by HSE06's shift. Tauc's line is fitted where α is 30,000 to 200,000 per cm, and no gap is given where it ends well below the cells' lowest transitions. The index is at 633 nm, from our DFT code's ε∞, with that spectrum's dispersion.", "check_against_measurements": {"summary": "Against measurements on dense films and bulk glasses of oxides and oxynitrides, this method's mean error, and its root-mean-square error in a change, were: density 1% low and 5% (45 cases); Young's modulus 18% low and 21% (29 cases); index 1% high and 3% (34 cases); dielectric constant κ 3% low and 37% (76 cases); Tauc gap 13% low and 23% (31 cases, and 1 with no value). Over amorphous materials of all sorts, they were 1% high and 2% for 50 bond lengths, and 1% high and 13% for 53 coordination numbers. No formation energy or thermal conductivity was compared. Those cases had ε∞ from VASP's finite field at one k-point, so the index and κ with our DFT code's ε∞ haven't been compared with measurements.", "properties": {"density": {"bar": "met", "least_change_taken_as_resolved": "12%"}, "Young's modulus": {"bar": "missed, with an error in a change of 21% (23% among films), against a bar of 11% and 64% for predicting no change", "least_change_taken_as_resolved": "26%"}, "refractive index": {"bar": "missed, with an error in a change of 4.1% among films, against a bar of 3.5% and 19% for predicting no change", "least_change_taken_as_resolved": "7%"}, "dielectric constant κ": {"bar": "missed, with an error in a change of 37% (45% among films), against a bar of 15% and 90% for predicting no change", "least_change_taken_as_resolved": "57%"}, "mean bond length": {"bar": "missed, with an error in a change of 2.7% among films, against a bar of 2% and 22% for predicting no change", "least_change_taken_as_resolved": "4%"}, "mean coordination number": {"bar": "missed, with an error in a change of 13% (15% among films), against a bar of 10% and 69% for predicting no change", "least_change_taken_as_resolved": "17%"}}}, "atoms_in_the_cell": {"Ga": 5, "In": 5, "O": 55, "Sn": 8, "Zn": 24}, "density_g_per_cm3": 5.948, "youngs_modulus_gpa": 113.097, "mean_coordination": 4.714, "mean_bond_length_angstrom": 2.012, "formation_energy_ev_per_atom": -1.691, "static_dielectric_constant": 13.695, "refractive_index": 2.112, "bulk_modulus_gpa": 110.511, "shear_modulus_gpa": 42.536, "electronic_dielectric_constant": 4.213, "hse06_gap_between_levels_at_gamma_ev": 2.449, "failures": [], "structure_from_the_learned_potential": {"cubic_cell_side_angstrom": 10.665, "positions_angstrom": {"Ga": [[1.317, 6.181, 3.148], [0.232, 5.015, 7.684], [8.16, 2.335, 7.294], [5.865, 0.152, 2.922], [3.559, 8.43, 3.501]], "In": [[0.991, 2.196, 7.597], [4.253, 0.172, 9.107], [6.714, 1.85, 10.629], [8.361, 8.809, 4.131], [0.591, 4.426, 0.218]], "O": [[5.012, 7.186, 3.939], [5.275, 8.406, 7.767], [4.659, 1.676, 10.622], [10.274, 5.46, 3.453], [9.899, 2.842, 1.177], [7.321, 5.966, 8.502], [5.284, 6.536, 10.47], [1.257, 4.189, 6.386], [6.802, 8.885, 5.477], [4.165, 10.113, 2.586], [4.608, 0.455, 7.124], [5.488, 9.535, 10.23], [6.839, 6.185, 5.877], [6.904, 9.309, 2.574], [9.503, 7.543, 5.397], [10.421, 6.708, 8.179], [4.146, 3.064, 5.471], [0.934, 0.173, 1.713], [1.509, 6.0, 1.322], [2.349, 4.991, 9.537], [8.129, 3.444, 4.072], [2.659, 7.891, 9.848], [9.756, 2.319, 6.326], [0.01, 3.661, 8.908], [9.327, 4.922, 6.546], [1.706, 1.039, 5.946], [6.833, 1.451, 2.041], [4.074, 4.531, 0.946], [8.054, 2.777, 9.084], [1.85, 2.734, 0.437], [2.741, 10.537, 10.472], [2.871, 2.049, 8.457], [3.847, 7.622, 1.744], [8.139, 8.445, 8.078], [0.386, 2.569, 3.966], [7.224, 3.781, 0.672], [9.497, 5.61, 0.217], [3.783, 8.969, 5.275], [1.377, 9.106, 7.017], [9.433, 8.318, 2.276], [7.864, 0.49, 7.398], [10.556, 0.848, 8.906], [6.103, 0.892, 4.62], [7.791, 7.899, 0.013], [10.132, 9.978, 4.41], [8.265, 0.269, 10.435], [5.055, 3.651, 8.748], [2.969, 2.185, 2.842], [2.567, 5.133, 3.916], [5.54, 4.164, 3.322], [6.666, 3.135, 6.569], [10.424, 9.022, 9.719], [1.619, 8.011, 3.639], [4.299, 5.932, 6.671], [7.154, 6.241, 2.327]], "Sn": [[8.503, 6.768, 6.923], [9.972, 3.983, 4.865], [5.199, 7.614, 5.934], [3.47, 3.294, 9.985], [6.334, 7.846, 9.332], [3.231, 6.295, 0.181], [9.015, 10.14, 8.709], [6.142, 2.862, 4.659]], "Zn": [[0.842, 10.484, 10.467], [8.05, 4.682, 9.82], [0.496, 8.548, 5.47], [3.067, 4.854, 5.744], [9.526, 7.304, 9.975], [4.499, 2.468, 7.273], [5.801, 4.982, 7.532], [3.119, 0.851, 1.487], [9.658, 2.134, 10.092], [2.638, 2.065, 4.664], [0.853, 2.105, 2.118], [0.372, 9.343, 2.693], [10.559, 0.999, 5.03], [8.228, 2.972, 2.196], [6.287, 10.472, 6.367], [6.457, 5.739, 4.042], [9.064, 6.361, 2.03], [1.296, 8.069, 8.572], [2.873, 10.181, 6.41], [3.622, 4.003, 2.778], [3.774, 9.039, 0.456], [5.863, 7.694, 2.071], [5.965, 5.095, 1.162], [8.179, 9.457, 1.076]]}}, "structure_relaxed_by_dft": {"cubic_cell_side_angstrom": 10.646, "positions_angstrom": {"Ga": [[1.304, 6.17, 3.14], [0.238, 5.001, 7.69], [8.135, 2.344, 7.274], [5.853, 0.152, 2.91], [3.549, 8.403, 3.496]], "In": [[0.989, 2.183, 7.585], [4.247, 0.142, 9.078], [6.694, 1.857, 10.6], [8.348, 8.765, 4.113], [0.588, 4.401, 0.218]], "O": [[5.004, 7.167, 3.939], [5.264, 8.412, 7.761], [4.648, 1.661, 10.593], [10.242, 5.445, 3.45], [9.882, 2.839, 1.178], [7.309, 5.961, 8.495], [5.273, 6.499, 10.433], [1.257, 4.184, 6.37], [6.792, 8.867, 5.457], [4.152, 10.075, 2.558], [4.61, 0.465, 7.109], [5.485, 9.515, 10.227], [6.831, 6.178, 5.876], [6.902, 9.293, 2.572], [9.494, 7.526, 5.395], [10.404, 6.699, 8.173], [4.13, 3.077, 5.454], [0.937, 0.173, 1.707], [1.502, 5.978, 1.312], [2.334, 4.975, 9.506], [8.111, 3.442, 4.074], [2.659, 7.884, 9.832], [9.736, 2.312, 6.307], [0.004, 3.633, 8.901], [9.305, 4.902, 6.554], [1.689, 1.043, 5.932], [6.821, 1.453, 2.026], [4.057, 4.517, 0.934], [8.032, 2.777, 9.067], [1.858, 2.713, 0.441], [2.738, 10.512, 10.436], [2.868, 2.042, 8.433], [3.84, 7.575, 1.742], [8.116, 8.433, 8.061], [0.41, 2.57, 3.966], [7.206, 3.78, 0.672], [9.49, 5.589, 0.21], [3.77, 8.959, 5.27], [1.37, 9.099, 7.007], [9.424, 8.288, 2.261], [7.85, 0.492, 7.38], [10.548, 0.834, 8.881], [6.095, 0.891, 4.612], [7.774, 7.879, 0.028], [10.099, 9.953, 4.392], [8.252, 0.277, 10.399], [5.056, 3.641, 8.737], [3.004, 2.169, 2.844], [2.559, 5.124, 3.912], [5.535, 4.164, 3.299], [6.639, 3.15, 6.552], [10.401, 9.0, 9.714], [1.61, 7.995, 3.645], [4.291, 5.939, 6.676], [7.145, 6.235, 2.326]], "Sn": [[8.498, 6.754, 6.924], [9.951, 3.976, 4.866], [5.19, 7.613, 5.928], [3.468, 3.28, 9.958], [6.322, 7.829, 9.324], [3.224, 6.282, 0.171], [9.007, 10.117, 8.68], [6.113, 2.859, 4.643]], "Zn": [[0.844, 10.46, 10.442], [8.04, 4.674, 9.804], [0.516, 8.523, 5.447], [3.063, 4.864, 5.744], [9.519, 7.293, 9.986], [4.489, 2.469, 7.25], [5.798, 4.976, 7.523], [3.114, 0.873, 1.462], [9.628, 2.106, 10.08], [2.568, 2.13, 4.652], [0.843, 2.092, 2.121], [0.377, 9.321, 2.676], [10.516, 0.985, 5.025], [8.21, 2.984, 2.195], [6.282, 10.454, 6.35], [6.462, 5.731, 4.042], [9.048, 6.327, 2.016], [1.294, 8.06, 8.563], [2.865, 10.188, 6.39], [3.614, 3.999, 2.766], [3.769, 9.04, 0.504], [5.861, 7.686, 2.06], [5.946, 5.086, 1.17], [8.175, 9.454, 1.069]]}}, "run_times": ["r²SCAN response to a field in our DFT code, 4 runs (97 atoms): 25 to 33 s each on one H100."]}